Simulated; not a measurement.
{"fragment": "cyclo[C(CH3)CH2CH2CH2CH2]", "formula": "C6H11", "face": "Ir(111)", "about": "Part of a network of reactions for the thermal atomic layer deposition of Ir on itself. The slab was cut from the crystal at rev-vdW-DF2's lattice (a = 3.859 Å), and is 11.1 Å thick, with its lowest 67% of atoms held. In rev-vdW-DF2's tests of this slab with Cl, CO and an adatom, a finer k-mesh than the energies' moved an energy of adsorption by up to 0.02 eV (1.0%), a wider cell (where the site was the same) by 0.05 eV (2.3%), and more held layers by 0.06 eV (2.9%), where the percentages are of those energies' mean size.", "method": "Plane-wave PAW DFT. rev-vdW-DF2 made the structures and vibrations, from starts that learned potentials proposed, and r²SCAN+rVV10, optB88-vdW and RPBE are single points on those structures. optB88-vdW is close kin to rev-vdW-DF2, so their agreement shows little, and RPBE has no dispersion, so it binds large fragments too weakly. A star marks what is adsorbed. Each fragment is alone in its cell on a clean face, where a film that grows is crowded and rough. Energies are electronic, with no zero-point energy unless they say so. The slab is Ir96, with its lowest 64 atoms held, in a cell of 1.03 nm² by 30 Å, with a dipole correction. Its k-mesh is 2×2 shifted for structures and 3×3 shifted for energies, which are extrapolated from a Gaussian smearing of 0.2 eV. Each energy had a search for lower electronic states. rev-vdW-DF2's also tested for a magnet, and the other methods have spin only where it found one. Free molecules and solids were relaxed in rev-vdW-DF2 too, in cells and meshes of their own, and each method has one cutoff for them and the slab. Atoms count as bonded within 1.22 times the sum of their covalent radii plus 0.1 Å, and hollows of different stacking aren't told apart. Wavenumbers are with the slab held still, so by the reduced mass the stretch of a bond to one of its atoms is too low, by up to about half where that atom is much the lighter.", "search": "The learned potential PET-MAD relaxed 64 starts, which were made by docking it at random sites. It then tried 32 changes to the lowest. Another learned potential relaxed 96 more starts. DFT relaxed 3 of the proposed structures.", "known_errors": ["Against 9 binding energies of H, O and small molecules on Ru, Rh and Ir, derived from measurements, the mean absolute error was 0.33 eV (29% of the mean size) in rev-vdW-DF2, 0.49 (43%) in r²SCAN+rVV10, 0.33 (29%) in optB88-vdW and 0.29 (25%) in RPBE. In rev-vdW-DF2, all of them were too strong. RPBE's error is mostly that of NH₃ and two alkanes, which it binds too weakly or not at all. In rev-vdW-DF2, 7 differences between them of over 0.2 eV (0.61 on average) were 25% off, and 100% had the right sign. So rev-vdW-DF2 missed our pass mark (0.2 eV and 25%, with differences under 50% off and 85% right in sign). Trends between faces are barely tested. No measured case had a halogen, a precursor or a large ligand, or was on Mo or a compound.", "A random 75 early fragments were searched again, about three times as hard and from another seed. In rev-vdW-DF2 that found a state over 0.1 eV lower (3% of a mean formation energy) in 6 of them, by at most 0.8 eV. The larger ones among them had had about 50 to 65 starts on PET-MAD, where later ones have 112."], "first_starts_that_became_something_else_on_PET-MAD": {"cyclo[C(CH3)CH2CH2CH2CH]* + H*": 6}, "formation_energy_eV": {"reaction": "6 CH4(g) → cyclo[C(CH3)CH2CH2CH2CH2]* + 6.5 H2(g)", "rev-vdW-DF2": 3.74, "r²SCAN+rVV10": 4.06, "optB88-vdW": 3.73, "RPBE": 6.15, "range": "2.42 eV, 55% of their mean size (0.33 eV without RPBE)", "signs": "agree"}, "in_rev-vdW-DF2": {"bonded": "C to 1 Ir", "bonds_to_the_slab_Å": {"C5–Ir(s)": [2.19]}, "own_bonds_Å": {"C1–C5": 1.52, "C5–C6": 1.54, "C6–C9": 1.53, "C9–C12": 1.54, "C5–C15": 1.54, "C12–C15": 1.53}, "bader_charge_e": -0.01, "bader_charges_e": {"C1": 0.01, "C5": -0.08, "C6": 0.03, "C9": 0.02, "C12": 0.02, "C15": 0.03}, "work_function_eV": {"clean": 5.75, "with_it": 4.8}, "d_band_centre_of_the_bonded_atoms_when_clean_eV": -2.13, "largest_move_of_a_slab_atom_Å": 0.2, "wavenumbers_cm-1": "56 83 88 166 223 235 255 281 331 355 477 545 604 682 769 821 873 876 901 962 968 980 1020 1073 1110 1112 1131 1157 1174 1226 1246 1263 1287 1333 1367 1374 1386 1393 1407 1411 2539 2572 2817 2849 2860 2864 2889 2891 2904 2981 2994", "poses_and_their_eV_above_it_on_the_structures_mesh": [["C to 1 Ir", 0.0], ["C to 1 Ir", 0.04]], "structure_Å": "C1 0.00 0.00 2.79; H2 0.01 0.08 3.90; H3 -0.90 0.54 2.43; H4 0.89 0.55 2.42; C5 0.00 -1.46 2.38; C6 1.20 -2.21 3.01; H7 1.32 -1.83 4.04; H8 2.16 -2.04 2.49; C9 0.79 -3.68 3.06; H10 1.16 -4.22 2.13; H11 1.25 -4.24 3.89; C12 -0.75 -3.69 3.07; H13 -1.18 -4.24 3.92; H14 -1.14 -4.24 2.16; C15 -1.18 -2.22 3.02; H16 -2.14 -2.06 2.52; H17 -1.29 -1.84 4.06; Ir(s) -0.02 -1.66 0.20"}, "run_times": ["a search for a fragment's poses with the learned potential PET-MAD (113 atoms): 424 s on 16 vCPUs (AMD EPYC).", "relaxations with a learned potential, and not DFT (113 atoms): 14 s on one shared H100.", "rev-vdW-DF2 relaxation of a slab, 4 runs (96 to 113 atoms): 58 to 271 s each on 16 vCPUs (AMD EPYC).", "rev-vdW-DF2 single point on a slab, with a search for lower electronic states, 3 runs (96 to 113 atoms): 37 to 547 s each on 16 vCPUs (AMD EPYC).", "r²SCAN+rVV10 single point on a slab, with a search for lower electronic states, 2 runs (96 to 113 atoms): 276 to 337 s each on 16 vCPUs (AMD EPYC).", "optB88-vdW single point on a slab, with a search for lower electronic states, 2 runs (96 to 113 atoms): 70 to 105 s each on 16 vCPUs (AMD EPYC).", "RPBE single point on a slab, with a search for lower electronic states, 2 runs (96 to 113 atoms): 52 to 73 s each on 16 vCPUs (AMD EPYC).", "rev-vdW-DF2 force constants of an adsorbate by finite differences in the DFT code, 3 runs (113 atoms): 814 to 1,266 s each on 16 vCPUs (AMD EPYC)."]}